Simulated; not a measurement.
{"formula": "EuAuSb", "space_group": "P6_3/mmc", "property": "relaxed structure and formation energy", "method": {"name": "r²SCAN+rVV10", "program": "dft", "known_error": "On compounds with a large volume per atom in our tests, it missed measured formation enthalpies by 0.06 eV per atom and volumes by 1.7% on average. Its competing phases and elements may have used one too. Put on one zero, their energies agreed within 0.13 meV per atom in nine of ten, but about one magnetic run in fifty ended in another state."}, "notes": ["A learned potential took the relaxation's first steps, and DFT finished it. No distortion of lower symmetry was looked for, except any that an order of spins or orbitals brings, so the crystal may be unstable against one.", "The values with spin–orbit coupling rest on a further run, with no atom moved and the spins started along c. All the others leave it out.", "The hull is built from a list of measured and predicted phases of these elements, in the same method. Most of those were relaxed by a learned potential and then loosely by DFT, which in a few left the potential's cell as it was.", "In our tests the cohesive energies of 22 transition metals missed by 0.4 eV per atom on average, and a compound carries its elements' errors in proportion.", "The states at the Fermi level are averaged over about 0.1 eV.", "r²SCAN can make the volume of a compound of divalent Eu 5% too small."], "caution": "Some of these results are doubtful; see the notes after them.", "values": {"formation_energy_eV_per_atom": -0.989, "energy_above_hull_meV_per_atom": 0, "cohesive_energy_eV_per_atom": 3.99, "band_gap_eV": 0.0, "states_at_fermi_level_per_eV_per_atom": 0.14, "unenhanced_sommerfeld_coefficient_mJ_per_K2_per_mol_of_atoms": 0.33, "density_g_per_cm3": 9.93, "volume_Å3_per_atom": 26.23, "magnetic_order": "ferromagnetic", "kind_of_order_is_decided_in_this_method": true, "net_moment_μB_per_formula_unit": 6.99, "formation_energy_with_spin_orbit_eV_per_atom": -0.994, "band_gap_with_spin_orbit_eV": 0.0, "states_at_fermi_level_with_spin_orbit_per_eV_per_atom": 0.23, "dimensions_of_bonding": 3, "is_polar": false, "nearest_neighbours_Å": {"Au–Sb": 2.7, "Eu–Au": 3.41}, "neighbours": {"Eu": "6 Au at 3.41 Å and 6 Sb at 3.41 Å", "Au": "3 Sb at 2.70 Å and 6 Eu at 3.41 Å", "Sb": "3 Au at 2.70 Å and 6 Eu at 3.41 Å"}, "lowest_mixture_of_other_formulas": [{"formula": "Eu3Au2Sb3", "space_group": "P6_3/mmc", "share_of_atoms": 0.702, "formation_energy_eV_per_atom": -1.024, "structure_is_by_analogy": true}, {"formula": "Eu3Au3Sb4", "space_group": "I-43d", "share_of_atoms": 0.175, "formation_energy_eV_per_atom": -0.848, "structure_is_by_analogy": true}, {"formula": "EuAu6", "space_group": "C2/c", "share_of_atoms": 0.123, "formation_energy_eV_per_atom": -0.41, "structure_is_by_analogy": true}], "energy_above_that_mixture_meV_per_atom": -71}, "measured": ["Measured at an unlisted temperature: a = 4.669 Å and c = 8.486 Å (Zeitschrift für Naturforschung B 36, 1193, 1981; COD 7209387). The relaxed volume is 1.7% smaller.", "The measured magnetic order is antiferromagnetic, in an incommensurate helix of ferromagnetic layers, at 1.6 K, by neutron diffraction, on a single crystal (Sears et al., arXiv:2505.00081, 2025).", "The measured Néel temperature is 3.9 K, from resistivity and heat capacity, on single crystals (Sears et al., arXiv:2505.00081, 2025).", "The measured direction of the moments is in the basal plane, at 1.6 K, by neutron diffraction, on a single crystal (Sears et al., arXiv:2505.00081, 2025).", "The measured Weiss temperature is −3.9 K, along c, from the magnetic susceptibility, on a single crystal (Sears et al., arXiv:2505.00081, 2025).", "The measured Weiss temperature is −1.5 K, in the basal plane, from the magnetic susceptibility, on a single crystal (Sears et al., arXiv:2505.00081, 2025).", "A real order can be non-collinear, or repeat over a longer distance than any of the few arrangements that are calculated.", "Measured: band gap 0 eV (metallic, no gap).", "Measured: saturation moment per atom 2.273 μB (single crystal, in a saturating field, in the basal plane, Isothermal magnetization at 2 K).", "Measured: saturation moment per atom 2.28 μB (single crystal, in a saturating field, along c, Isothermal magnetization at 2 K).", "Measured: volume 26.70 Å³/atom (diffraction)."], "structure": {"cell": {"a": 4.681, "c": 8.296}, "sites": [["Eu", "2a", 0, 0, 0], ["Au", "2c", "1/3", "2/3", 0.25], ["Sb", "2d", "1/3", "2/3", 0.75]], "relaxed_in": "r²SCAN+rVV10", "before_relaxation": {"source": "a measured one from the Crystallography Open Database", "space_group": "P6_3/mmc", "cell": {"a": 4.669, "c": 8.486}, "sites": [["Eu", "2a", 0, 0, 0], ["Au", "2c", "1/3", "2/3", 0.25], ["Sb", "2d", "1/3", "2/3", 0.75]]}}, "notes_on_the_results": {"notes": ["The formation energy is relative to distorted bcc Eu (antiferromagnetic in r²SCAN+rVV10), fcc Au and rhombohedral Sb.", "Another structure of this formula, one built by analogy in space group P6_3mc, is level with the crystal, and has nearly the same volume.", "The relaxed crystal is itself among the listed phases, one from the Materials Project, and the Materials Project or the COD lists a sample in its space group.", "It has no gap, as the valence and conduction bands overlap, by at least 0.61 eV. r²SCAN puts europium's filled 4f states too high, which often closes a gap, and then makes its magnetic order unreliable. In that functional the crystal's electrons nearly fill whole bands, so the real one may well be a semiconductor.", "With spin–orbit coupling it has no gap, as the valence and conduction bands, of both spins together, overlap by at least 0.19 eV. Without it there is none, as they overlap by at least 0.49 eV. The two overlaps come from different k-points, so a change in them needn't all be the coupling's.", "r²SCAN+rVV10 can choose the wrong magnetic order in a metal."]}, "run_times": {"relaxation_and_ground_state": ["r²SCAN+rVV10 single point, 8 runs (6 atoms, spin-polarised): from 13 s (405 k-points, light settings) to 33 s (726 k-points) on 4 vCPUs, summing to 2.5 min.", "r²SCAN+rVV10 single point, 8 runs (spin-polarised): from 11 s (6 atoms, 864 k-points, light settings) to 78 s (24 atoms, 216 k-points, light settings) on 16 vCPUs, summing to 3.7 min.", "r²SCAN+rVV10 relaxation (6 atoms, 320 k-points, spin-polarised, 5 steps): 11 s on 16 vCPUs (Intel Xeon).", "r²SCAN+rVV10 single point with band energies, 4 runs (6 atoms, 648 k-points, spin-polarised): from 8 s (bands at 21 k-points) to 19 s (bands at 26 k-points) on 16 vCPUs (Intel Xeon), summing to 54 s.", "r²SCAN+rVV10 single point with density of states (6 atoms, 144 k-points, 1,152-point k-mesh for the density of states, spin-polarised): 15 s on 16 vCPUs (Intel Xeon).", "r²SCAN+rVV10+SOC single point with density of states (6 atoms, 144 k-points, 1,152-point k-mesh for the density of states): 3.2 min on 16 vCPUs (Intel Xeon).", "r²SCAN+rVV10+SOC single point with band energies (6 atoms, 144 k-points, bands at 15 k-points): 2.0 min on 16 vCPUs (Intel Xeon).", "Together these used 2.9 vCPU-hours."]}}